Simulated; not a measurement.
{"material": "amorphous SiO₂/largely crystalline HfO₂ with an oxide layer of 75% B and 25% Li", "family": "dipole layers between amorphous silica and largely crystalline hafnia", "design": {"dopant": "Li", "codopant": "B", "share": 75}, "added_cations_1e14_per_cm2": {"B": 5.44, "Li": 1.81}, "method": "Learned potentials made this structure. NEP89 quenched the two films, and PET-MAD relaxed them, and then, with every mass set to 25 u, melted the middle of the stack at 5000 K, held it at 3200 K for 4.5 ps, cooled it to 1400 K in 9 ps and then to 100 K, and relaxed it. r²SCAN at 500 eV (PAW, Γ point, dipole correction) then relaxed it for up to 12 steps, towards 0.12 eV/Å. Atoms tagged 0 stayed where the potentials put them, and those tagged 2 moved as one body. The undoped stacks' and crystalline oxides' values were calculated beforehand in the DFT code, with the same PAW files. A threshold shift is the vacuum step of a blank, which is the same stack with a layer of HfO₂, less this stack's.", "check_against_measurements": "This method missed its check: for six elements, differences between mean shifts were 0.32 V off, where 0.25 was allowed and predicting no change gives 0.44. That supports a large change's direction, and not its size. The other quantities are unchecked. No measured shift was compared for B. No measured shift was compared for Li.", "limits": "There is no silicon channel, gate metal or fixed charge, and the layer was put at the interface by hand. The potentials have no explicit long-range electrostatics. PET-MAD's energies favour large dipoles more than r²SCAN's do, so it probably exaggerates differences between layers. The slab's free faces can set its gap. The melt's height is fixed by an assumed volume for each oxide, which the added thickness mostly repeats.", "note": "This is one small glass. Its step scatters from glass to glass by 0.6 to 1.2 V, depending on the layer, so only the mean of many is a prediction. A state's shares are as the DFT code divides it among the atoms, and another division would give other shares.", "zero_of_the_shifts": "The blank only adds HfO₂ to HfO₂, which should shift nothing, yet its vacuum step lies 0.26 ± 0.05 V from that of the stack with no layer, for an unknown cause. So the zero of these shifts is unsure by about that much, and those from the blank were mostly more negative than the measured ones.", "threshold_shift_of_all_cells_V": {"mean": -0.619, "standard_error": 0.096, "cells": 128, "mean_from_the_stack_with_no_layer": -0.355}, "r2SCAN": {"vacuum_step_hafnia_less_silica_eV": -0.414, "slab_gap_eV": 4.161, "highest_filled_state_shares": {"O": 0.95, "Si": 0.0, "Hf": 0.05, "Li": 0.0, "B": 0.0}, "lowest_empty_state_shares": {"O": 0.42, "Si": 0.02, "Hf": 0.54, "Li": 0.01, "B": 0.02}, "threshold_shift_V": -1.014, "largest_force_left_eV_per_angstrom": 0.29, "dopants": {"B": {"effective_coordination_number": 3.12, "oxygen_bond_angstrom": 1.401, "share_of_its_oxygens_on_Si": 0.25, "share_of_its_oxygens_on_Hf": 0.56}, "Li": {"effective_coordination_number": 3.14, "oxygen_bond_angstrom": 1.916, "share_of_its_oxygens_on_Si": 0.29, "share_of_its_oxygens_on_Hf": 0.86}}, "Si_O_Si_bridges": 44, "oxygens_on_one_Si": 8, "O_O_bonds": 0}, "structure_from_the_learned_potentials": {"cell_angstrom": [10.5, 10.5, 28.0], "elements": "O Si Si Si O O O Si O O O Si Si O Si O Si Si Si O Si O O Si O O O Si Si O O O O O Si O O Si O O Si O O O O Si O O Si O O O O Si O Si O O O Si Si O O Si O O O O O O O O O O O O O O O Hf O O O Hf O O O Hf O O Hf O Hf O O O O Hf O O O Hf O O Hf O O Hf Hf Hf O O O Hf O Hf O O O O O Hf Hf Hf Hf O O O Hf Hf O O Hf O O O Hf Hf Hf O Hf O O O O Li O O O B Li B O O O O B B B O B O", "tags": "001111000001101110010001101001100011101001111100110101001111100011011110122121111112121212212111211222211221211221212212121221111222122211212221111111111111111111", "positions_angstrom": [[3.377, 3.662, 5.782], [4.443, 4.417, 6.765], [7.124, 6.52, 8.972], [3.788, 0.936, 12.392], [7.479, 6.916, 12.203], [2.139, 7.304, 11.686], [4.053, 10.207, 8.23], [3.452, 9.07, 7.227], [10.32, 10.194, 5.595], [0.429, 7.787, 6.878], [9.6, 4.135, 7.093], [1.943, 9.179, 16.867], [4.752, 9.948, 9.729], [0.727, 4.237, 5.138], [4.644, 3.785, 12.642], [4.426, 0.446, 10.981], [0.597, 7.103, 11.149], [1.226, 7.245, 8.227], [0.24, 4.218, 8.212], [3.58, 4.603, 13.543], [5.361, 7.169, 6.71], [0.87, 9.965, 8.05], [9.397, 2.346, 5.104], [8.381, 7.954, 11.327], [0.792, 1.261, 9.885], [4.699, 8.564, 6.323], [8.446, 3.698, 11.732], [9.644, 3.925, 5.506], [10.428, 0.563, 8.725], [1.295, 4.855, 15.262], [9.038, 10.477, 9.344], [4.219, 6.012, 6.643], [7.773, 5.666, 7.737], [6.551, 6.678, 5.718], [1.467, 2.293, 10.918], [4.494, 3.749, 11.014], [9.964, 3.805, 9.551], [0.819, 9.331, 6.55], [4.657, 2.177, 13.073], [2.749, 7.837, 8.065], [1.814, 3.294, 5.984], [8.213, 7.451, 9.757], [2.352, 1.512, 11.988], [2.089, 9.888, 15.379], [6.068, 4.642, 12.764], [3.612, 7.152, 10.966], [6.019, 4.172, 6.373], [0.948, 5.666, 8.323], [7.719, 0.094, 10.288], [6.351, 10.186, 9.488], [9.992, 1.498, 7.472], [9.921, 7.969, 11.865], [1.41, 1.772, 5.574], [3.581, 4.281, 9.789], [2.364, 9.515, 6.099], [7.235, 5.285, 6.228], [4.771, 6.708, 12.067], [2.209, 3.466, 10.076], [0.648, 7.721, 9.656], [9.901, 4.099, 11.147], [6.251, 5.945, 11.795], [4.112, 3.984, 8.29], [5.928, 7.349, 8.238], [10.37, 1.303, 5.89], [6.425, 5.655, 10.19], [0.376, 3.023, 11.855], [1.483, 3.366, 7.582], [7.846, 9.473, 11.471], [4.222, 8.496, 10.291], [0.021, 5.586, 11.339], [3.421, 5.895, 9.953], [8.346, 4.826, 5.111], [7.745, 3.188, 16.07], [3.548, 5.356, 21.078], [0.047, 0.104, 21.075], [8.843, 1.356, 19.113], [7.046, 7.883, 20.888], [5.797, 3.651, 18.428], [1.436, 2.607, 14.757], [3.377, 7.128, 18.459], [9.648, 6.858, 16.866], [1.963, 1.703, 19.297], [5.96, 7.451, 14.504], [0.048, 3.882, 22.464], [3.906, 2.024, 16.865], [8.796, 2.588, 22.835], [5.363, 6.705, 19.168], [1.797, 1.218, 21.358], [0.021, 1.579, 17.152], [5.296, 7.84, 22.844], [3.548, 3.88, 22.461], [1.811, 7.56, 16.963], [5.299, 1.217, 21.358], [9.155, 0.271, 15.447], [1.616, 6.673, 19.28], [7.229, 6.411, 17.266], [3.546, 2.629, 20.874], [10.374, 7.588, 18.562], [7.016, 1.004, 17.09], [1.801, 5.028, 22.895], [3.547, 0.102, 21.072], [8.797, 6.474, 21.375], [1.796, 2.588, 22.829], [4.334, 6.948, 16.631], [7.495, 1.062, 14.997], [8.798, 10.284, 22.892], [0.048, 5.358, 21.082], [7.168, 7.78, 18.826], [0.046, 9.137, 22.47], [9.232, 0.106, 17.49], [1.888, 3.55, 17.581], [5.297, 2.586, 22.83], [0.04, 2.633, 20.877], [5.501, 5.348, 17.411], [5.298, 5.027, 22.894], [2.896, 3.547, 15.792], [0.038, 7.884, 20.889], [8.794, 7.841, 22.85], [9.747, 3.543, 14.9], [7.046, 2.631, 20.875], [4.667, 4.638, 15.72], [8.797, 1.221, 21.36], [7.583, 2.788, 18.244], [5.299, 6.469, 21.372], [7.049, 3.88, 22.463], [6.585, 9.761, 14.884], [5.998, 9.186, 18.114], [8.823, 6.602, 19.349], [5.014, 0.24, 17.602], [3.547, 9.136, 22.467], [7.049, 5.356, 21.08], [1.798, 10.283, 22.889], [0.302, 2.766, 18.643], [5.296, 10.283, 22.89], [1.794, 7.841, 22.842], [8.799, 5.029, 22.896], [4.311, 6.489, 14.609], [3.579, 2.921, 18.773], [7.047, 9.135, 22.47], [3.66, 5.052, 18.332], [1.797, 6.47, 21.372], [7.048, 0.103, 21.075], [3.545, 7.881, 20.887], [9.148, 3.901, 18.386], [8.789, 9.013, 18.616], [0.472, 1.106, 15.327], [3.542, 10.267, 13.491], [7.996, 7.939, 15.599], [8.402, 5.458, 15.395], [2.924, 9.376, 14.347], [0.646, 6.467, 15.844], [0.6, 3.722, 14.91], [4.989, 1.286, 19.196], [7.72, 1.936, 13.229], [0.54, 9.54, 17.63], [7.686, 1.601, 10.882], [8.347, 6.643, 16.241], [7.951, 2.403, 11.981], [8.622, 4.13, 15.49], [3.108, 8.043, 14.278], [6.86, 8.384, 14.997], [3.3, 9.468, 17.736]]}, "structure_after_r2SCAN": {"cell_angstrom": [10.5, 10.5, 28.0], "elements": "O Si Si Si O O O Si O O O Si Si O Si O Si Si Si O Si O O Si O O O Si Si O O O O O Si O O Si O O Si O O O O Si O O Si O O O O Si O Si O O O Si Si O O Si O O O O O O O O O O O O O O O Hf O O O Hf O O O Hf O O Hf O Hf O O O O Hf O O O Hf O O Hf O O Hf Hf Hf O O O Hf O Hf O O O O O Hf Hf Hf Hf O O O Hf Hf O O Hf O O O Hf Hf Hf O Hf O O O O Li O O O B Li B O O O O B B B O B O", "tags": "001111000001101110010001101001100011101001111100110101001111100011011110122121111112121212212111211222211221211221212212121221111222122211212221111111111111111111", "positions_angstrom": [[3.377, 3.662, 5.782], [4.443, 4.417, 6.765], [7.153, 6.546, 8.944], [3.878, 0.972, 12.299], [7.562, 6.878, 12.124], [2.186, 7.339, 11.678], [4.053, 10.207, 8.23], [3.452, 9.07, 7.227], [10.32, 10.194, 5.595], [0.429, 7.787, 6.878], [9.6, 4.135, 7.093], [2.49, 9.19, 16.7], [4.784, 9.969, 9.698], [0.727, 4.237, 5.138], [4.707, 3.813, 12.602], [4.477, 0.564, 10.85], [0.644, 7.127, 11.149], [1.226, 7.245, 8.227], [0.24, 4.218, 8.212], [3.64, 4.62, 13.478], [5.361, 7.169, 6.71], [0.87, 9.965, 8.05], [9.397, 2.346, 5.104], [8.42, 7.978, 11.294], [0.796, 1.271, 9.878], [4.699, 8.564, 6.323], [8.465, 3.755, 11.629], [9.644, 3.925, 5.506], [10.428, 0.563, 8.725], [1.619, 4.92, 15.348], [9.055, 10.456, 9.334], [4.219, 6.012, 6.643], [7.773, 5.666, 7.737], [6.551, 6.678, 5.718], [1.493, 2.285, 10.921], [4.574, 3.787, 10.97], [10.0, 3.806, 9.553], [0.819, 9.331, 6.55], [4.724, 2.204, 12.987], [2.749, 7.837, 8.065], [1.814, 3.294, 5.984], [8.232, 7.497, 9.713], [2.387, 1.475, 11.966], [2.332, 9.816, 15.158], [6.141, 4.677, 12.709], [3.659, 7.177, 10.96], [6.019, 4.172, 6.373], [0.948, 5.666, 8.323], [7.73, 0.1, 10.262], [6.385, 10.154, 9.45], [9.992, 1.498, 7.472], [9.957, 8.001, 11.83], [1.41, 1.772, 5.574], [3.604, 4.297, 9.792], [2.364, 9.515, 6.099], [7.235, 5.285, 6.228], [4.897, 6.744, 11.987], [2.246, 3.465, 10.094], [0.669, 7.733, 9.652], [9.954, 4.125, 11.141], [6.339, 5.924, 11.691], [4.112, 3.984, 8.29], [5.928, 7.349, 8.238], [10.37, 1.303, 5.89], [6.487, 5.618, 10.11], [0.398, 3.025, 11.849], [1.483, 3.366, 7.582], [7.864, 9.489, 11.456], [4.234, 8.54, 10.294], [0.085, 5.604, 11.333], [3.442, 5.914, 9.953], [8.346, 4.826, 5.111], [7.889, 3.73, 15.754], [4.205, 5.114, 20.819], [0.704, -0.137, 20.816], [9.514, 1.104, 18.973], [7.703, 7.642, 20.628], [6.348, 3.644, 18.312], [1.814, 2.719, 14.733], [4.031, 6.777, 18.189], [10.19, 7.064, 16.542], [2.574, 1.48, 19.044], [6.336, 7.928, 14.349], [0.704, 3.64, 22.204], [4.506, 2.117, 16.575], [9.453, 2.347, 22.576], [6.005, 6.438, 18.887], [2.454, 0.977, 21.098], [0.595, 1.386, 16.934], [5.953, 7.599, 22.584], [4.205, 3.639, 22.201], [2.471, 7.557, 16.825], [5.956, 0.976, 21.098], [9.55, 0.454, 15.172], [2.246, 6.427, 19.023], [7.837, 6.417, 16.927], [4.203, 2.388, 20.615], [10.999, 7.485, 18.34], [7.757, 1.22, 17.054], [2.458, 4.787, 22.635], [4.204, -0.139, 20.812], [9.454, 6.232, 21.115], [2.453, 2.346, 22.569], [5.047, 6.919, 16.418], [7.981, 1.46, 15.003], [9.454, 10.043, 22.632], [0.705, 5.116, 20.823], [7.776, 7.648, 18.573], [0.703, 8.896, 22.211], [9.737, -0.007, 17.246], [2.363, 3.444, 17.507], [5.954, 2.345, 22.57], [0.697, 2.392, 20.617], [6.295, 5.091, 16.961], [5.955, 4.786, 22.634], [3.348, 3.719, 15.691], [0.695, 7.643, 20.629], [9.451, 7.6, 22.59], [10.073, 3.628, 14.855], [7.703, 2.39, 20.616], [5.226, 4.696, 15.309], [9.454, 0.98, 21.101], [8.04, 2.611, 18.555], [5.956, 6.228, 21.112], [7.706, 3.639, 22.203], [6.816, 10.135, 15.229], [6.619, 9.145, 17.981], [9.457, 6.438, 19.067], [5.715, 0.124, 17.202], [4.204, 8.895, 22.207], [7.706, 5.115, 20.82], [2.455, 10.042, 22.629], [0.848, 2.544, 18.452], [5.953, 10.042, 22.63], [2.451, 7.6, 22.582], [9.456, 4.788, 22.636], [4.874, 6.646, 14.464], [4.159, 2.72, 18.502], [7.704, 8.894, 22.21], [4.252, 4.842, 17.698], [2.454, 6.229, 21.112], [7.705, -0.138, 20.816], [4.202, 7.64, 20.627], [9.624, 3.642, 18.298], [9.38, 8.89, 18.433], [0.99, 1.067, 15.087], [3.774, 10.198, 13.28], [8.388, 8.276, 15.524], [8.973, 5.788, 14.942], [3.195, 9.323, 14.17], [1.197, 6.678, 15.519], [0.955, 3.795, 14.929], [5.691, 1.184, 18.887], [7.804, 2.018, 13.117], [1.112, 9.459, 17.53], [7.69, 1.631, 10.791], [8.884, 6.86, 15.94], [7.984, 2.455, 11.865], [8.969, 4.446, 15.212], [3.447, 7.994, 14.149], [7.205, 8.744, 15.028], [3.924, 9.674, 17.258]]}, "run_times": ["melt and quench of 2 cells with the learned potential PET-MAD, 64 runs (162 atoms): 2,270 to 5,914 s each on 4 vCPUs (AMD EPYC, Intel Xeon).", "r²SCAN relaxation, 128 runs (162 atoms): 100 to 643 s each on 16 vCPUs (AMD EPYC, Intel Xeon).", "HSE06 single point, 4 runs (162 atoms): 391 to 588 s each on 16 vCPUs (AMD EPYC)."]}